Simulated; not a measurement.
{"formula": "BaSr3O4", "space_group": "Cmmm", "property": "point defect", "of": {"defect": "Tb on Sr's site", "site": ["Sr", "2b", 0.5, 0, 0]}, "method": {"name": "r²SCAN supercell at one k-point, searched from several starting structures in PBEsol, corrected for its size, and set against HSE06's band edges, with the 4f electrons of Tb held in the core, as many as Tb³⁺ has", "program": "VASP 6.6.1, with our DFT code for the band edges and the permittivity, and pydefect 0.10.1 for the correction", "known_error": "This sort of defect wasn't checked systematically, but donors' levels deeper than 0.1 eV were 0.4 eV from measured ones on average, and anion vacancies' 0.6 eV; any level at which the 4f shell of Tb gains or loses an electron is missing, and so is any charge that needs one; formation energies were 0.5 eV off for Schottky and Frenkel pairs, nearly all in halides, and a like calculation of neutral oxygen vacancies was 0.8 eV off."}, "notes": ["The remaining notes are on the crystal's structure and ground state.", "The gap in r²SCAN is typically 20 to 30% too narrow, by our tests."], "caution": "Some of these results are doubtful; see the notes after them.", "values": {"host_band_gap_eV": 4.17, "stable_charges": [1, 0], "transition_levels": [{"charges": "+1/0", "above_valence_band_eV": 4.16, "below_conduction_band_eV": 0.01, "kind": "shallow donor"}], "formation_energy_with_fermi_level_at_valence_band_top_eV": {"+1": -3.67, "0": 0.49}, "formation_energy_with_fermi_level_in_mid_gap_eV": -1.58, "growth_for_these_energies": {"favours_the_defect": "most", "chemical_potentials_from_elements_at_0_K_eV": {"Tb": -1.59, "Sr": -0.49}, "in_equilibrium_with": ["the phases into which the crystal would decompose, in its place", "solid BaO from the Materials Project", "solid SrO from the Materials Project", "solid Ba₂O from our own calculations", "solid BaTb₂O₄ from the Materials Project"]}}, "structure": {"cell": {"a": 7.45, "b": 10.521, "c": 3.715}, "sites": [["Ba", "2a", 0, 0, 0], ["Sr", "2b", 0.5, 0, 0], ["Sr", "4f", 0.25, 0.25, 0.5], ["O", "4h", 0.261, 0, 0.5], ["O", "4i", 0, 0.255, 0]], "relaxed_in": "r²SCAN", "starting_structure": "a calculated one from the Alexandria database"}, "ground_state": {"method": "r²SCAN", "program": "our DFT code", "energy_above_hull_meV_per_atom": 26, "magnetic_order": "none"}, "notes_on_the_results": {"notes": ["Charges from +1 to −1 were calculated, in a supercell of 48 atoms whose images lie 9.8 Å apart. There, at one mean-value k-point, away from Γ, VASP relaxed ten defect structures with PBEsol, and then, with r²SCAN, the best at each charge that the defect held. A relaxation stops, often at its first step in the second functional, once it is predicted to gain under 4 meV more in the first or 8 meV in the second, and that gain is counted. One that runs out of steps may have up to 50 meV left. The size correction (after Kumagai and Oba) uses a static permittivity of 23 to 25 by axis. Of two sites it is on the one that is lowest at a charge of +1, by 0.43 eV in PBEsol. Its other charges were started only there, and on another site its levels may differ.", "Aligned by the mean electrostatic potential, HSE06's valence-band top lies 0.75 eV below r²SCAN's, and its conduction-band bottom 0.30 eV above r²SCAN's, whose gap is 3.12 eV with the supercell's settings. Unless it is said below, a deep level stays put while those edges move, so its depth changes by that edge's shift.", "The level (+1/0) is shallow: no deeper state of its electron was found by a search that began in PBEsol, and a hydrogen-like model with a calculated band mass of 0.52 free-electron masses binds it by roughly 0.012 eV.", "At a charge of +1, it has 6 O at 2.35 to 2.41 Å, where Sr had 6 O at 2.57 Å.", "The competing phases have Tb only as trivalent, so a real phase with another valence could raise the defect's least cost. These energies put the crystal 26 meV per atom above its competing phases of other formulas, which is within the functional's error, so it is taken as level with them, which narrows the chemical potentials' range or fixes them.", "The 4f electrons of Tb are held in the core, so any band edge, level or trapping that they would bring is left out. At a charge of −1 the extra electrons spread widely from each of the search's usual starting structures that settled in PBEsol, whose conduction band lies too low. So three distorted starting structures were relaxed again at a k-point where that band lies 0.64 eV higher. None gave a settled structure with those electrons localised in the gap. A DX centre isn't ruled out.", "O₂ is taken as no richer than at 1000 K and 1 bar, and all else is at 0 K. With the Fermi level less than 3.67 eV above the valence-band top its energy is below zero, so it would form until it had pushed the Fermi level back.", "Only the nearest neighbours are listed, so longer bonds may be left out. HSE06 often makes so wide a gap too narrow, by a few tenths of an eV or, in the widest, by over 2 eV, so levels may lie further from one edge or both than is given, and one just inside the true gap may be missed. The edges' error also passes into the formation energies of charged states, and of those with a shallow or localised carrier.", "The remaining notes are on the crystal's structure and ground state.", "Learned potentials relaxed some other structures of this formula and put them higher, and DFT didn't calculate them, so one may still be lower."]}, "run_times": {"this_property": ["Our DFT code, r²SCAN single point (8 atoms, 54 k-points): 6 s on 4 vCPUs (AMD EPYC).", "Our DFT code, HSE06 single point with band energies (8 atoms, 45 k-points, bands at 3 k-points): 23 s on 16 vCPUs (AMD EPYC).", "Our DFT code, r²SCAN single point with band energies (8 atoms, 128 k-points, bands at 4 k-points): 5 s on 4 vCPUs (AMD EPYC).", "Our DFT code, r²SCAN DFPT Γ-point phonons, permittivity and Born charges with their ground state (8 atoms, 54 k-points, further k-points of its own for the field's response): 15 s on 16 vCPUs (AMD EPYC).", "pydefect, finite-size charge corrections, 9 runs: 2 to 4 s each on 4 vCPUs (AMD EPYC), summing to 21 s.", "Its runs, timed or not, include those on the perfect crystal, and any on an element, but not those behind its hull of competing phases."]}}